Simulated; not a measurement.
{"formula": "Cs2Co2Mo3O12", "space_group": "P2_12_12_1", "property": "electric field gradients and quadrupole couplings", "method": {"name": "r²SCAN+U (U = 2.3 eV on Co and 2.7 eV on Mo)", "program": "dft", "known_error": "In our tests on 74 crystals, none a known magnet or with a U, 83 quadrupole couplings lay typically 10% from the measured ones, but small ones can be far off, and in four salts with nearly degenerate d orbitals Fe's Mössbauer splittings were mostly 1.6 to 3 times too large."}, "notes": ["The gradients are for atoms at rest. Vzz is the tensor's principal value of largest size. A coupling is the size of eQVzz/h, for the isotope's tabulated quadrupole moment Q (Stone, IAEA, INDC(NDS)-0833, 2021). A site's number counts its element's sites in the structure's order.", "The gradients are those of the magnetic state, whose order, uneven filling of the orbitals or slight distortion can give a site a gradient or an asymmetry that the structure's symmetry forbids. Where it makes a site's atoms differ, the largest is given. An NQR line leaves out the hyperfine field of that order, which would split it.", "The remaining notes are on the crystal's structure and ground state.", "In our tests on oxides, the gap in r²SCAN with a U missed measured ones by 0.5 eV on average, and was about as often too wide as too narrow.", "r²SCAN+U can choose the wrong magnetic order, or give one to a crystal that really has none.", "With a U, an order of the d orbitals can distort a crystal far more than it really does."], "caution": "Some of these results are doubtful; see the notes after them.", "structure": {"cell": {"a": 10.858, "b": 10.866, "c": 10.883}, "sites": [["Cs", "4a", 0.0448, 0.0427, 0.0404], ["Cs", "4a", 0.1805, 0.3209, 0.6787], ["Co", "4a", 0.1134, 0.8886, 0.3853], ["Co", "4a", 0.1629, 0.6616, 0.8374], ["Mo", "4a", 0.0269, 0.1988, 0.3773], ["Mo", "4a", 0.1219, 0.9717, 0.6967], ["Mo", "4a", 0.1978, 0.3761, 0.026], ["O", "4a", 0.0155, 0.0439, 0.3279], ["O", "4a", 0.0198, 0.548, 0.7765], ["O", "4a", 0.041, 0.3314, 0.0169], ["O", "4a", 0.0488, 0.7911, 0.2333], ["O", "4a", 0.0509, 0.723, 0.9815], ["O", "4a", 0.1051, 0.8176, 0.7435], ["O", "4a", 0.1689, 0.9846, 0.5412], ["O", "4a", 0.181, 0.2456, 0.3961], ["O", "4a", 0.2149, 0.7387, 0.4504], ["O", "4a", 0.2247, 0.5164, 0.9477], ["O", "4a", 0.2344, 0.0477, 0.7867], ["O", "4a", 0.2471, 0.3945, 0.1789]], "relaxed_in": "r²SCAN+U (U = 2.3 eV on Co and 2.7 eV on Mo)", "starting_structure": "a calculated one from the Materials Project"}, "values": {"sites": {"Cs1": {"Vzz_1e21_V_per_m2": 6.84, "asymmetry": 0.1, "isotope": "133Cs", "quadrupole_coupling_size_MHz": 0.567, "highest_NQR_line_MHz": 0.121}, "Cs2": {"Vzz_1e21_V_per_m2": 0.64, "asymmetry": 0.97, "isotope": "133Cs", "quadrupole_coupling_size_MHz": 0.053, "highest_NQR_line_MHz": 0.01}, "Co1": {"Vzz_1e21_V_per_m2": 9.35, "asymmetry": 0.04, "Vzz_axis": "at 55° to its shortest bond (to O)", "isotope": "59Co", "quadrupole_coupling_size_MHz": 94.9, "highest_NQR_line_MHz": 20.3}, "Co2": {"Vzz_1e21_V_per_m2": 9.07, "asymmetry": 0.17, "Vzz_axis": "at 52° to its shortest bond (to O)", "isotope": "59Co", "quadrupole_coupling_size_MHz": 92.1, "highest_NQR_line_MHz": 19.7}, "Mo1": {"Vzz_1e21_V_per_m2": 3.53, "asymmetry": 0.58, "isotope": "95Mo", "quadrupole_coupling_size_MHz": 1.88, "highest_NQR_line_MHz": 0.533}, "Mo2": {"Vzz_1e21_V_per_m2": 3.53, "asymmetry": 0.79, "isotope": "95Mo", "quadrupole_coupling_size_MHz": 1.88, "highest_NQR_line_MHz": 0.514}, "Mo3": {"Vzz_1e21_V_per_m2": 3.44, "asymmetry": 0.65, "isotope": "95Mo", "quadrupole_coupling_size_MHz": 1.83, "highest_NQR_line_MHz": 0.513}, "O1": {"Vzz_1e21_V_per_m2": 2.45, "asymmetry": 0.08, "isotope": "17O", "quadrupole_coupling_size_MHz": 1.52, "highest_NQR_line_MHz": 0.454}, "O2": {"Vzz_1e21_V_per_m2": 3.09, "asymmetry": 0.17, "isotope": "17O", "quadrupole_coupling_size_MHz": 1.91, "highest_NQR_line_MHz": 0.571}, "O3": {"Vzz_1e21_V_per_m2": 2.53, "asymmetry": 0.22, "isotope": "17O", "quadrupole_coupling_size_MHz": 1.57, "highest_NQR_line_MHz": 0.465}, "O4": {"Vzz_1e21_V_per_m2": 3.45, "asymmetry": 0.1, "isotope": "17O", "quadrupole_coupling_size_MHz": 2.14, "highest_NQR_line_MHz": 0.64}, "O5": {"Vzz_1e21_V_per_m2": 3.16, "asymmetry": 0.15, "isotope": "17O", "quadrupole_coupling_size_MHz": 1.96, "highest_NQR_line_MHz": 0.584}, "O6": {"Vzz_1e21_V_per_m2": 3.04, "asymmetry": 0.21, "isotope": "17O", "quadrupole_coupling_size_MHz": 1.88, "highest_NQR_line_MHz": 0.559}, "O7": {"Vzz_1e21_V_per_m2": 2.58, "asymmetry": 0.11, "isotope": "17O", "quadrupole_coupling_size_MHz": 1.6, "highest_NQR_line_MHz": 0.478}, "O8": {"Vzz_1e21_V_per_m2": 3.03, "asymmetry": 0.17, "isotope": "17O", "quadrupole_coupling_size_MHz": 1.88, "highest_NQR_line_MHz": 0.56}, "O9": {"Vzz_1e21_V_per_m2": 3.39, "asymmetry": 0.11, "isotope": "17O", "quadrupole_coupling_size_MHz": 2.1, "highest_NQR_line_MHz": 0.628}, "O10": {"Vzz_1e21_V_per_m2": 3.17, "asymmetry": 0.21, "isotope": "17O", "quadrupole_coupling_size_MHz": 1.96, "highest_NQR_line_MHz": 0.584}, "O11": {"Vzz_1e21_V_per_m2": 3.45, "asymmetry": 0.04, "isotope": "17O", "quadrupole_coupling_size_MHz": 2.14, "highest_NQR_line_MHz": 0.641}, "O12": {"Vzz_1e21_V_per_m2": 3.08, "asymmetry": 0.13, "isotope": "17O", "quadrupole_coupling_size_MHz": 1.91, "highest_NQR_line_MHz": 0.57}}}, "ground_state": {"method": "r²SCAN+U", "program": "dft", "energy_above_hull_meV_per_atom": 0, "magnetic_order": "antiferromagnetic", "kind_of_order_is_decided_in_this_method": false}, "notes_on_the_results": {"notes": ["By Löwdin's projections, Co1's d orbitals hold 7.17 electrons, and dxy + dx²−y² − (dxz + dyz)/2 − dz² is +0.35, with z along the axis of Vzz; Co2's d orbitals hold 7.17 electrons, and dxy + dx²−y² − (dxz + dyz)/2 − dz² is +0.34, with z along the axis of Vzz. These counts move charge from anions to cations, so they compare only between sites with like neighbours, and to about 0.03 electron. A positive imbalance makes Vzz more positive, but uneven p orbitals, which aren't counted, often outweigh it.", "Where the asymmetry is near 1, Vzz's sign and axis say little.", "The remaining notes are on the crystal's structure and ground state.", "The crystal's relaxation began in space group P2_13 with 76 atoms in the primitive cell, and didn't keep that symmetry.", "The magnetic order is undecided, since the lowest states are too close to rank with confidence.", "The electrons with a U may settle in several states, and this is the lowest that a search found in this cell."]}, "run_times": {"this_property": ["r²SCAN+U single point with electric field gradients (76 atoms, 36 k-points, spin-polarised): 13 min on 16 vCPUs (Intel Xeon).", "r²SCAN+U single point (76 atoms, 36 k-points, spin-polarised): 8.0 min on 16 vCPUs (AMD EPYC).", "Together these used 5.6 vCPU-hours."]}}